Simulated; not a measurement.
{"formula": "MgBr2", "space_group": "P-3m1", "property": "relaxed structure and ground state", "method": {"name": "r²SCAN0", "program": "dft", "in_general": "The crystal is relaxed with density functional theory in a plane-wave PAW code, using r²SCAN0, a hybrid of r²SCAN with a quarter of exact exchange, with spin. DFT starts from a learned potential's guess (PET-MAD or PET-OMat) where that lies near the starting structure, and from the starting structure too where the guess goes far. A few collinear magnetic orders are tried wherever a moment survives, and the relaxation keeps the starting symmetry unless such an order lowers it. All this is at 0 K, for perfectly ordered crystals, without zero-point energy, spin–orbit coupling, a Hubbard U or long-range dispersion forces. Here r²SCAN relaxes each crystal first and searches its magnetic orders. r²SCAN0 then relaxes it again on a coarser k-mesh, and its energy is corrected to the usual mesh by the change that r²SCAN shows between the two. In HSE06, where we tested it, that leaves an error of about 2 meV per atom in an insulator, and up to 20 in a metal. Where both functionals give a crystal no moments and a gap of over 0.15 eV, and r²SCAN shows that the coarser mesh displaces its structure, that is corrected in the same way."}, "structure": {"cell": {"a": 3.845, "c": 6.522}, "sites": [["Mg", "1a", 0, 0, 0], ["Br", "2d", "1/3", "2/3", 0.2278]], "relaxed_in": "r²SCAN0", "starting_structure": "a calculated one from the Materials Project", "before_relaxation": {"space_group": "P-3m1", "cell": {"a": 3.857, "c": 6.402}, "sites": [["Mg", "1a", 0, 0, 0], ["Br", "2d", "1/3", "2/3", 0.2335]]}}, "values": {"volume_Å3_per_atom": 27.83, "density_g_per_cm3": 3.66, "formation_energy_eV_per_atom": -1.798, "band_gap_eV": 6.9, "least_direct_gap_eV": 6.9, "magnetic_order": "none"}, "measured": ["Measured at an unlisted temperature: a = 3.810 Å and c = 6.260 Å (Wyckoff, Crystal Structures, volume 1, 1963; COD 9009107). The relaxed volume is 6.1% larger. Only the cell is compared, since that entry's coordinates are uncertain."], "notes_on_the_results": {"notes": ["Relaxed MgBr₂: space group P-3m1, 3 atoms in the primitive cell, 27.83 Å³ per atom, 3.66 g/cm³", "Neighbours: Mg has 6 Br at 2.67 Å [MgBr₆ octahedron]. Br has 3 Mg at 2.67 Å. The shortest Mg–Mg distance is 3.84 Å.", "The strongest bonds, judged by their lengths, form layers, and the shortest contact between those is Br–Br at 4.19 Å.", "Formation energy: −1.798 eV per atom, from hcp Mg (space group P6_3/mmc) and solid Br₂ (space group Cmce).", "Magnetism: no moments.", "r²SCAN had relaxed the crystal to 27.98 Å³ per atom.", "Band gap (r²SCAN0): 6.90 eV, direct, at Γ. The valence bands are as high at a point near k = (0.06, 0, 0), to within 0.01 eV. On this structure r²SCAN's gap is 5.31 eV, and direct. Here k is in the reciprocal axes of the conventional cell."]}, "run_times": {"this_calculation": ["r²SCAN single point, 3 runs (3 atoms): from 3 s (144 k-points, spin-polarised) to 4 s (576 k-points) on 4 vCPUs (AMD EPYC), summing to 10 s.", "r²SCAN relaxation, 2 runs (3 atoms): 4 s (144 k-points, 6 steps) and 5 s (576 k-points, 3 steps) on 4 vCPUs (AMD EPYC).", "r²SCAN0 relaxation (3 atoms, 48 k-points, 5 steps): 12 s on 16 vCPUs (Intel Xeon).", "r²SCAN single point with band energies, 2 runs (3 atoms, 144 k-points): 3 s (bands at 19 k-points) and 4 s (bands at 125 k-points) on 4 vCPUs (AMD EPYC).", "r²SCAN0 single point with band energies (3 atoms, 75 k-points, bands at 1 k-point): 6 s on 16 vCPUs (AMD EPYC).", "Together these used 6.5 vCPU-minutes."]}}